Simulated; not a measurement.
{"formula": "ZnGeAs2", "space_group": "I-42d", "property": "sound speeds, the Debye temperature, and rough estimates of the thermal conductivity", "method": {"name": "Christoffel's equation for sound, starting from the crystal as relaxed in vdW-DF2", "program": "VASP 6.6.1", "run_in": "vdW-DF2", "by_quantity": ["Debye temperature, longitudinal speed of sound, transverse speed of sound: vdW-DF2, from the elastic constants"], "in_general": "The elastic constants, from strained cells in the ground state's own method, give the speeds and the Debye temperature. Cahill's model gives the conductivity of a glass, and Slack's formula a rough one for the crystal, with no scattering calculated and the anharmonicity guessed from Poisson's ratio. In our test on 51 measured crystals, with r²SCAN's elastic constants, Slack's was typically off by a factor of 2.6, either way. The ground state's own program gives the stresses. Our own scripts fit the elastic constants to them, and apply the published formulas."}, "structure": {"cell": {"a": 5.931, "c": 11.739}, "sites": [["Zn", "4a", 0, 0, 0], ["Ge", "4b", 0, 0, 0.5], ["As", "8d", 0.2498, 0.25, 0.125]], "relaxed_in": "vdW-DF2", "starting_structure": "a measured one from the Crystallography Open Database"}, "values": {"longitudinal_sound_speed_of_a_polycrystal_in_km/s": 4.31, "shear_sound_speed_of_a_polycrystal_in_km/s": 2.56, "Debye_mean_of_the_sound_speeds_in_km/s": 2.81, "highest_sound_speed_in_any_direction_in_km/s": 4.58, "lowest_sound_speed_in_any_direction_in_km/s": 2.13, "acoustic_impedance_of_a_polycrystal_in_MRayl": 20.0, "Debye_temperature_from_the_elastic_constants_in_K": 284, "least_lattice_thermal_conductivity_at_300_K_by_Cahill's_model_in_W/(m_K)": 0.57, "lattice_thermal_conductivity_at_300_K_by_Slack's_formula_in_W/(m_K)": null}, "notes_on_the_results": {"notes": ["Sound, from the elastic constants by VASP's vdW-DF2: in a polycrystal 4.31 km/s lengthwise and 2.56 in shear, from a bulk modulus of 45.5 GPa, a shear modulus of 30.4 GPa and a density of 4.63 g/cm³. Its acoustic impedance is 20.0 MRayl.", "The three waves' speeds in km/s are 3.99, 2.91 and 2.87 along a; 3.98, 2.91 and 2.91 along c. Over all directions they range from 2.13 to 4.58.", "Debye temperature: 284 K, from a mean speed of 2.81 km/s, which is over the single crystal's directions and weights the slowest waves most.", "Cahill's model gives 0.57 W/(m K) at 300 K for the conductivity that its lattice would have as a glass, which is roughly the least that it could have.", "In vdW-DF2 it is a metal, whose electrons carry and scatter heat, so Slack's estimate is left out."]}, "run_times": {"this_calculation": ["The learned potential PET-OMat, finite-difference Hessian to precondition DFT's relaxation, 4 runs (8 atoms): 9 to 10 s each on 4 vCPUs (Intel Xeon), summing to 37 s.", "VASP, vdW-DF2 relaxation in a fixed cell for the elastic constants, 4 runs (8 atoms, 12×12×12 k-mesh, 3 steps): 16 to 45 min each on 16 vCPUs, summing to 2.0 h.", "Together these used 32 vCPU-hours."]}}